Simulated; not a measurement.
{"formula": "Rb2Hf6O13", "space_group": "C2/m", "property": "band gap", "method": {"name": "HSE06, without phonons or spin–orbit coupling, but for the values that name the coupling", "program": "dft"}, "notes": ["The change that spin–orbit coupling makes to the gap is from HSE06 made self-consistent with it.", "Coordinates of k are in the reciprocal axes of the conventional cell."], "values": {"band_gap_eV": 6.15, "gap_type": "indirect", "valence_top_at": "zone-boundary point k = (0.5, 0.5, 0)", "conduction_bottom_at": "Γ", "least_direct_gap_eV": 6.43, "least_direct_gap_at": "Γ", "band_gap_with_spin_orbit_eV": 6.15, "least_direct_gap_with_spin_orbit_eV": 6.42}, "structure": {"cell": {"a": 16.953, "b": 3.996, "c": 9.759, "beta": 99.25}, "sites": [["Rb", "4i", 0.4562, 0, 0.252], ["Hf", "4i", 0.1129, 0, 0.0934], ["Hf", "4i", 0.1714, 0, 0.4349], ["Hf", "4i", 0.2322, 0, 0.7773], ["O", "2a", 0, 0, 0], ["O", "4i", 0.0784, 0, 0.2903], ["O", "4i", 0.1382, 0, 0.6188], ["O", "4i", 0.165, 0, 0.9182], ["O", "4i", 0.2363, 0, 0.2436], ["O", "4i", 0.2934, 0, 0.5724], ["O", "4i", 0.3548, 0, 0.8823]], "relaxed_in": "r²SCAN", "starting_structure": "a guess, made by putting other elements into another crystal's structure, and relaxing or resizing it with learned potentials"}, "ground_state": {"method": "r²SCAN", "program": "dft", "energy_above_hull_meV_per_atom": 11, "band_gap_eV": 5.17, "band_gap_with_spin_orbit_eV": 5.17, "magnetic_order": "none"}, "notes_on_the_results": {"on_the_method": {"known_error": "In our tests on 19 crystals other than halides to which it gave over 6 eV, HSE06 missed the measured gap, mostly an edge of absorption, by 0.65 eV on average, and was usually too narrow."}}, "run_times": {"this_property": ["HSE06 single point with band energies, 2 runs (21 atoms): 8 s (15 k-points, bands at 1 k-point) and 17 s (25 k-points, bands at 7 k-points) on 16 vCPUs (AMD EPYC).", "HSE06+SOC single point with band energies (21 atoms, 15 k-points, bands at 1 k-point): 1.8 min on 32 vCPUs (Intel Xeon).", "Together these used 63 vCPU-minutes."]}}